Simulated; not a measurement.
{"formula": "CaLa2NpN4", "space_group": "Fmm2", "property": "band gap", "method": {"name": "HSE06, without phonons or spin–orbit coupling", "program": "dft", "known_error": "We have no test on such magnets, and in our tests on four magnetic dioxides of actinides HSE06 missed the measured gap by 0.3 eV on average."}, "notes": ["The least direct gap is taken within one spin.", "Spin–orbit coupling, which is left out, splits the 5f bands of neptunium, and may change this gap markedly.", "HSE06's band edges were sought on its k-mesh, at points where the ground state's bands lie at or near their edges, and where its own levels pointed to a narrower gap. So a place that symmetry doesn't fix is usually taken from those bands, and is only rough.", "HSE06 with spin–orbit coupling isn't set up here for magnets.", "Coordinates of k are in the reciprocal axes of the conventional cell.", "The remaining notes are on the crystal's structure and ground state.", "A partly filled 5f shell has several states in r²SCAN, and a calculation can end in one that is up to 0.1 eV per atom above the lowest, with another gap and another ranking of the magnetic orders.", "The ground state's moments on neptunium are the spins alone, without the orbital moments that spin–orbit coupling brings. The real moments on neptunium, and their order, may be quite different, or they may vanish.", "r²SCAN puts the filled 5f levels of neptunium too high and the empty ones too low, so the real gap may be much wider than r²SCAN's.", "r²SCAN can choose the wrong magnetic order, or give one to a crystal that really has none."], "caution": "The crystal's structure or ground state is in some doubt; see the notes after the results.", "structure": {"cell": {"a": 7.302, "b": 10.283, "c": 7.306}, "sites": [["Ca", "4a", 0, 0, 0], ["La", "8b", 0.25, 0.25, 0.2445], ["Np", "4a", 0, 0, 0.4864], ["N", "8c", 0, 0.2211, 0.4991], ["N", "8d", 0.2339, 0, 0.2812]], "relaxed_in": "r²SCAN", "starting_structure": "a calculated one from the Alexandria database"}, "values": {"band_gap_eV": 0.94, "gap_type": "between opposite spins", "valence_top_at": "zone-boundary point k = (0, 1, 0)", "conduction_bottom_at": "Γ", "least_direct_gap_eV": 1.33, "least_direct_gap_at": "near k = (0.01, 0.94, 0.2)", "band_gap_with_spin_orbit_eV": null}, "ground_state": {"method": "r²SCAN", "program": "dft", "energy_above_hull_meV_per_atom": 40, "band_gap_eV": 0.13, "band_gap_with_spin_orbit_eV": 0.0, "magnetic_order": "ferromagnetic", "kind_of_order_is_decided_in_this_method": false}, "notes_on_the_results": {"notes": ["The valence top is in the majority spin, and the conduction bottom in the other.", "The remaining notes are on the crystal's structure and ground state.", "The magnetic order is undecided, since an order that lay near or below parallel spins in rougher runs has no final run on this structure.", "A distortion to a lower symmetry shifts atoms by up to 0.04 Å, which is averaged out in the structure that is given."]}, "run_times": {"this_property": ["HSE06 single point with band energies (8 atoms, 4×4×4 k-mesh, bands at 4 k-points, spin-polarised): 5.8 min on 16 vCPUs (Intel Xeon).", "PBEsol+U single point, 2 runs (8 atoms, 3×3×3 k-mesh, spin-polarised): 16 to 53 s each on 4 vCPUs (Intel Xeon).", "PBEsol+U search for the lowest filling of the orbitals (8 atoms, 3×3×3 k-mesh, spin-polarised, light settings): 2.0 min on 4 vCPUs (Intel Xeon).", "HSE06 single point with band energies, with its SCF unconverged, 2 runs (8 atoms, 4×4×4 k-mesh, bands at 4 k-points, spin-polarised): 60 to 76 s each on 16 vCPUs.", "Together these used 2.4 vCPU-hours."]}}